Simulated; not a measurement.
{"formula": "CrCoRh", "space_group": "Cmcm", "property": "a calculation that gave no result", "of": {"calculation": "magnetocrystalline anisotropy", "settings": {"functional": "r2SCAN", "self-consistent": false}}, "method": {"name": "magnetocrystalline anisotropy, for the crystal as relaxed in r²SCAN", "program": "dft"}, "notes": ["The remaining notes are on the crystal's structure and ground state.", "r²SCAN puts the magnetic metals Cr, Fe and Co too low in energy beside many of their compounds, so one that has been made can seem unstable, most of all where that element is among its competing phases.", "r²SCAN can give a metal moments that are too large, or that the real one lacks, and can choose the wrong order.", "r²SCAN's large moments on Cr made several metals' volumes over 5% too large in our tests."], "caution": "The crystal's structure or ground state is in some doubt; see the notes after the results.", "structure": {"cell": {"a": 2.69, "b": 13.497, "c": 4.209}, "sites": [["Cr", "4c", 0, 0.0586, 0.25], ["Co", "4c", 0, 0.7266, 0.25], ["Rh", "4c", 0, 0.3881, 0.25]], "relaxed_in": "r²SCAN", "starting_structure": "a calculated one from the Alexandria database"}, "ground_state": {"method": "r²SCAN", "program": "dft", "energy_above_hull_meV_per_atom": 163, "magnetic_order": "antiferromagnetic"}, "notes_on_the_results": {"notes": ["The anisotropy is not settled, since the spins' response to spin–orbit coupling comes out unstable. An unstable response may be the method's fault, or the calculated collinear order may be no minimum.", "The remaining notes are on the crystal's structure and ground state.", "In its magnetic order, a distortion shifts atoms by up to 0.04 Å, which is averaged out in the structure that is given."]}, "run_times": {"this_calculation": ["r²SCAN single point with force-theorem magnetic anisotropy, stopped by an error, 3 runs (12 atoms, 252 k-points, spin-polarised): 93 s to 6.0 min each on 16 vCPUs (Intel Xeon), summing to 10 min."]}}